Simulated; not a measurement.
{"formula": "La2Ni3IrSb4", "space_group": "P-4m2", "property": "relaxed structure and formation energy", "method": {"name": "r²SCAN", "program": "dft", "known_error": "On compounds other than oxides and halides in our tests, it missed measured formation enthalpies by 0.06 eV per atom and volumes by 1.6% on average. Its competing phases and elements may have used any of our builds. Put on one zero, their energies agreed within 0.13 meV per atom in nine of ten, but about one magnetic run in fifty ended in another state."}, "notes": ["A learned potential took the relaxation's first steps, and DFT finished it. No distortion of lower symmetry was looked for, except any that an order of spins or orbitals brings, so the crystal may be unstable against one.", "The values with spin–orbit coupling rest on a further run, with no atom moved. All the others leave it out.", "The hull is built from a list of measured and predicted phases of these elements, in the same method. Most of those were relaxed by a learned potential and then loosely by DFT, which in a few left the potential's cell as it was.", "In our tests the cohesive energies of 22 transition metals missed by 0.4 eV per atom on average, and a compound carries its elements' errors in proportion.", "The states at the Fermi level are averaged over about 0.1 eV.", "A label such as Ni1 counts that element's sites, in the structure's order.", "The formation energy is relative to double hcp La, ferromagnetic fcc Ni, fcc Ir and rhombohedral Sb.", "Our list of phases has no other structure of this formula, so none was compared."], "values": {"formation_energy_eV_per_atom": -0.72, "energy_above_hull_meV_per_atom": 33, "cohesive_energy_eV_per_atom": 4.63, "band_gap_eV": 0.0, "states_at_fermi_level_per_eV_per_atom": 0.51, "unenhanced_sommerfeld_coefficient_mJ_per_K2_per_mol_of_atoms": 1.2, "density_g_per_cm3": 9.1, "volume_Å3_per_atom": 20.69, "magnetic_order": "none", "formation_energy_with_spin_orbit_eV_per_atom": -0.714, "band_gap_with_spin_orbit_eV": 0.0, "states_at_fermi_level_with_spin_orbit_per_eV_per_atom": 0.53, "dimensions_of_bonding": 3, "is_polar": false, "nearest_neighbours_Å": {"Ni–Sb": 2.52, "Ir–Sb": 2.63, "La–Ni": 3.33}, "neighbours": {"La": "6 Ni (2 at 3.33 and 4 at 3.50 Å), 2 Ir at 3.33 Å and 8 Sb (4 at 3.39 and 4 at 3.45 Å) [1 more Sb at 3.78 Å]", "Ni1": "4 Sb at 2.63 Å, 4 Ir at 3.20 Å and 4 La at 3.33 Å", "Ni2": "5 Sb (1 at 2.52 and 4 at 2.56 Å) and 4 La at 3.50 Å", "Ir": "4 Sb at 2.63 Å, 4 Ni at 3.20 Å and 4 La at 3.33 Å", "Sb1 and Sb2": "4 Ni at 2.56 Å, 4 Sb at 3.20 Å and 4 La at 3.45 Å", "Sb3": "3 Ni (1 at 2.52 and 2 at 2.63 Å), 2 Ir at 2.63 Å and 4 La at 3.39 Å [1 more La at 3.78 Å]"}, "shortest_distances_of_other_pairs_Å": {"Ni–Ni": 3.98}, "lowest_mixture_of_other_formulas": [{"formula": "LaNi2Sb2", "space_group": "P4/nmm", "share_of_atoms": 0.667, "formation_energy_eV_per_atom": -0.742, "structure_is_by_analogy": true}, {"formula": "La2Ir3Sb4", "space_group": "Pnma", "share_of_atoms": 0.3, "formation_energy_eV_per_atom": -0.86, "structure_is_from": "the Materials Project"}, {"formula": "Ni", "share_of_atoms": 0.033}], "energy_above_that_mixture_meV_per_atom": 33}, "structure": {"cell": {"a": 4.53, "c": 10.081}, "sites": [["La", "2g", 0, 0.5, 0.2422], ["Ni", "1a", 0, 0, 0], ["Ni", "2g", 0, 0.5, 0.6176], ["Ir", "1b", 0.5, 0.5, 0], ["Sb", "1c", 0.5, 0.5, 0.5], ["Sb", "1d", 0, 0, 0.5], ["Sb", "2g", 0, 0.5, 0.8673]], "relaxed_in": "r²SCAN", "before_relaxation": {"source": "a calculated one from the Alexandria database", "space_group": "P-4m2", "cell": {"a": 4.555, "c": 10.129}, "sites": [["La", "2g", 0, 0.5, 0.2427], ["Ni", "1a", 0, 0, 0], ["Ni", "2g", 0, 0.5, 0.6183], ["Ir", "1b", 0.5, 0.5, 0], ["Sb", "1c", 0.5, 0.5, 0.5], ["Sb", "1d", 0, 0, 0.5], ["Sb", "2g", 0, 0.5, 0.8668]]}}, "notes_on_the_results": {"notes": ["No lower state came from starting with parallel or opposed spins. The first, coarse run had moments, which died in the relaxation."]}, "run_times": {"relaxation_and_ground_state": ["The learned potential PET-OMat, first guess at the structure, which DFT may not use (10 atoms): 9 s on 4 vCPUs (AMD EPYC).", "r²SCAN single point, 9 runs (10 atoms): from 12 s (192 k-points, light settings) to 38 s (192 k-points, spin-polarised, light settings) on 4 vCPUs (AMD EPYC), summing to 3.6 min.", "r²SCAN single point, 3 runs (20 atoms, spin-polarised, light settings): from 28 s (100 k-points) to 45 s (128 k-points) on 16 vCPUs (AMD EPYC), summing to 1.7 min.", "r²SCAN relaxation, 3 runs (10 atoms, 5 steps): from 20 s (432 k-points) to 35 s (192 k-points, spin-polarised) on 16 vCPUs (AMD EPYC), summing to 82 s.", "r²SCAN single point with band energies (10 atoms, 216 k-points, bands at 121 k-points): 14 s on 16 vCPUs (AMD EPYC).", "r²SCAN single point with density of states (10 atoms, 147 k-points, 1,176-point k-mesh for the density of states): 14 s on 16 vCPUs (AMD EPYC).", "r²SCAN+SOC single point with density of states (10 atoms, 147 k-points, 1,176-point k-mesh for the density of states): 49 s on 16 vCPUs (AMD EPYC).", "Together these used 85 vCPU-minutes."]}}